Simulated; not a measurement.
{"formula": "CuInS2", "space_group": "I-42d", "property": "point defect", "of": {"defect": "interstitial S"}, "method": {"name": "DD-RSH-CAM supercell at one k-point, with the atoms held where r²SCAN left them after a search in PBEsol, and corrected for its size", "program": "VASP 6.6.1, with our DFT code for the band gap and the permittivities, our DFT code for the step to the valence-band top, and pydefect 0.10.1 for the correction", "known_error": "This sort of defect wasn't checked systematically, but donors' levels deeper than 0.1 eV were 0.4 eV from measured ones on average, and anion vacancies' 0.2 eV. Any check of this hybrid's levels against measurement, here or in the notes, used r²SCAN's step from the supercell's highest filled level to the valence-band top. None was repeated with the hybrid's own step, which is used here. That step is calculated in our DFT code, and is taken to be the same in VASP."}, "notes": ["Those differ slightly, which adds to the error of any difference between the runs, and can by itself fail a check.", "Charges from +2 to −2 were calculated, in a supercell of 48 atoms whose images lie 10.4 Å apart. There, at one mean-value k-point, away from Γ, VASP relaxed 16 defect structures with PBEsol, and then, with r²SCAN, the best at each charge that the defect held. A relaxation stops, often at its first step in the second functional, once it is predicted to gain under 4 meV more in the first or 8 meV in the second, and that gain is counted. One that runs out of steps may have up to 50 meV left. The size correction (after Kumagai and Oba) uses a static permittivity of 11.0 to 11.5 by axis, from our DFT code's perturbation theory with r²SCAN. That functional gives this crystal a direct gap of only 0.36 eV, so the permittivity is a rough one, from a coarse k-mesh that avoids the points of high symmetry.", "Each charge's spin was chosen in PBEsol, at a k-point that splits degenerate levels, so a higher one may be the true one. Only its likeliest places were calculated, so a lower one may have been missed. Only the nearest neighbours are listed, so longer bonds may be left out.", "The remaining notes are on the crystal's structure and ground state.", "r²SCAN puts Cu's and Ag's filled d levels too high, so such a compound's gap is typically 0.6 to 1.1 eV too narrow, and can close."], "caution": "Some of these results are doubtful; see the notes after them.", "values": {"host_band_gap_eV": 1.63, "stable_charges": [1, 0], "transition_levels": [{"charges": "+1/0", "above_valence_band_eV": 0.59, "below_conduction_band_eV": 1.05}]}, "structure": {"cell": {"a": 5.522, "c": 11.131}, "sites": [["Cu", "4a", 0, 0, 0], ["In", "4b", 0, 0, 0.5], ["S", "8d", 0.2217, 0.25, 0.125]], "relaxed_in": "r²SCAN", "starting_structure": "a measured one from the Crystallography Open Database"}, "ground_state": {"method": "r²SCAN", "program": "our DFT code", "energy_above_hull_meV_per_atom": 0, "magnetic_order": "none"}, "notes_on_the_results": {"notes": ["VASP then ran DD-RSH-CAM on four of the defect's structures and on the perfect cell, with the atoms held. Those are the states that were stable in r²SCAN or might become so, and the hybrid hasn't tested any other charge. The valence-band top is the perfect cell's highest level, moved by DD-RSH-CAM's own step from its k-point to the true top, and the gap of 1.6 eV is DD-RSH-CAM's by our DFT code. The step from the perfect cell's highest filled level to the valence-band top is 0.32 eV, by two DD-RSH-CAM runs in our DFT code on r²SCAN's structures: the perfect supercell at its one k-point, and the crystal's own cell on a k-mesh. Having only one k-point shifts that level, usually downwards through the exact exchange, and counting the step from it cancels that error. DD-RSH-CAM's share of exact exchange falls from 100% at short range to 11% at long range, which is the inverse of the crystal's electronic permittivity, and is half way between at 0.4 Å. In our tests DD-RSH-CAM gives Cu₂O its measured gap, but makes those of CuCl, CuBr and CuI 0.5 to 0.8 eV too wide.", "As the Fermi level rises through the gap, the defect's charge goes from +1 to 0. (+1/0) lies 0.59 eV above the valence-band top and 1.05 eV below the conduction-band bottom. No negative state was found to be stable in the gap (though the crossing (0/−2) lies only 0.48 eV inside the conduction band).", "Counting from the valence-band top, the study from r²SCAN's energies, in HSE06's gap of 1.2 eV, has (+2/+1) at 0.10 eV; (+1/0) at 0.33 eV. That puts (+2/+1) 1.09 eV and (+1/0) 0.86 eV below HSE06's conduction-band bottom.", "At a charge of 0, it has 1 S at 2.14 Å, 1 Cu at 2.23 Å and 1 In at 2.51 Å, and one S atom has moved 1.2 Å away from it. At a charge of +1, with one unpaired electron and 79% of the atoms' spin on one Cu, it has 1 S at 2.03 Å and 2 Cu at 2.24 to 2.35 Å, and one S atom has moved 0.9 Å away from it.", "At a charge of 0, DD-RSH-CAM leaves a force of 0.9 eV/Å, net of any in the perfect cell, on an atom, so that state might gain up to some tenths of an eV by relaxing."]}, "run_times": {"this_property": ["Our DFT code, r²SCAN DFPT permittivity and Born charges with their ground state (8 atoms, 245 k-points, further k-points of its own for the field's response): 40 s on 16 vCPUs (AMD EPYC).", "Our DFT code, RPA@r²SCAN dielectric matrix at one q-point with its ground state (8 atoms, 4 k-points, 708 empty bands, 150 eV screening cutoff): 10 s on 16 vCPUs (AMD EPYC).", "Our DFT code, DD-RSH-CAM single point (8 atoms, 5×5×5 k-mesh): 59 s on 16 vCPUs (AMD EPYC).", "Our DFT code, r²SCAN single point (8 atoms, 75 k-points): 6 s on 4 vCPUs (AMD EPYC).", "Our DFT code, HSE06 single point (8 atoms, 5×5×5 k-mesh): 32 s on 16 vCPUs (AMD EPYC).", "Our DFT code, r²SCAN single point with band energies (8 atoms, 147 k-points, bands at 4 k-points): 9 s on 4 vCPUs (AMD EPYC).", "Our DFT code, r²SCAN DFPT permittivity and Born charges with their ground state (8 atoms, 75 k-points): 8.7 min on 4 vCPUs (AMD EPYC).", "Our DFT code, r²SCAN DFPT Γ-point phonons with their ground state (8 atoms, 75 k-points): 4.8 min on 16 vCPUs (AMD EPYC).", "pydefect, finite-size charge corrections, 18 runs: 2 to 3 s each on 4 vCPUs, summing to 39 s.", "Our DFT code, DD-RSH-CAM single point of the perfect supercell for the step to the valence-band top (48 atoms, 1 k-point): 51 s on 16 vCPUs (Intel Xeon).", "Our DFT code, DD-RSH-CAM single point with band edges for the step to the valence-band top (8 atoms, 125 k-points): 52 s on 16 vCPUs (Intel Xeon).", "Its runs, timed or not, include those on the perfect crystal, and the semilocal search for the defect's structures."]}}